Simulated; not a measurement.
{"formula": "Fe3IrPt6", "space_group": "P2_1/m", "property": "magnetic ground state among collinear orders", "method": {"name": "r²SCAN", "program": "dft", "known_error": "On metals of V to Ni other than oxides and halides in our tests, it told rightly whether a magnet has a net moment or is an antiferromagnet in 82 of 96, made strong magnets' net moments 14% too large on average, and gave moments to 13 of 22 that have no magnetic order. Its competing phases and elements may have used any of our builds. Put on one zero, their energies agreed within 0.13 meV per atom in nine of ten, but about one magnetic run in fifty ended in another state."}, "notes": ["The moments are spins alone, and a site's is that within a sphere whose radius is about 0.4 of its atom's shortest bond.", "A label such as Fe1 counts that element's sites, in the structure's order.", "The values with spin–orbit coupling rest on a further run, with no atom moved and the spins started along c. All the others leave it out.", "Moments that are too large can reverse the polarisation's sign, as they do in iron.", "r²SCAN puts the magnetic metals Cr, Fe and Co too low in energy beside many of their compounds, so one that has been made can seem unstable, most of all where that element is among its competing phases.", "In our tests r²SCAN made most magnetic metals' net moments too large, a few by over half. A weak moment can be several times too large, and even a large one may not be real.", "The magnetic orders were compared without spin–orbit coupling, which is strong on Ir, and can change which is lowest."], "caution": "Some of these results are doubtful; see the notes after them.", "structure": {"cell": {"a": 7.266, "b": 4.431, "c": 9.498, "beta": 108.97}, "sites": [["Fe", "2e", 0.0994, 0.25, 0.236], ["Fe", "2e", 0.2943, 0.25, 0.0315], ["Fe", "2e", 0.6984, 0.25, 0.6312], ["Ir", "2e", 0.904, 0.25, 0.4343], ["Pt", "2e", 0.0945, 0.25, 0.7314], ["Pt", "2e", 0.2999, 0.25, 0.5333], ["Pt", "2e", 0.4886, 0.25, 0.3278], ["Pt", "2e", 0.5036, 0.25, 0.8384], ["Pt", "2e", 0.7052, 0.25, 0.1353], ["Pt", "2e", 0.898, 0.25, 0.9294]], "relaxed_in": "r²SCAN", "starting_structure": "a guess, made by putting other elements into a known structure and scaling its cell"}, "values": {"magnetic_order": "ferromagnetic", "kind_of_order_is_decided_in_this_method": true, "net_moment_μB_per_formula_unit": 13.01, "magnetisation_T": 1.05, "site_moments_μB": {"Fe1": 3.35, "Fe2": 3.46, "Fe3": 3.38, "Ir": 0.72, "Pt1": 0.43, "Pt2": 0.43, "Pt3": 0.47, "Pt4": 0.39, "Pt5": 0.42, "Pt6": 0.44}, "spin_polarisation_at_fermi_level_percent": -26, "with_spin_orbit": {"sizes_of_spin_moments_μB": {"Fe": {"from": 3.33, "to": 3.44}, "Ir": 0.63, "Pt": 0.4}, "net_spin_moment_μB_per_formula_unit": 12.67}, "without_it_on_the_same_k_points": {"sizes_of_spin_moments_μB": {"Fe": {"from": 3.34, "to": 3.46}, "Ir": 0.71, "Pt": 0.42}, "net_spin_moment_μB_per_formula_unit": 12.95}, "list_of_orders": [{"order": "parallel spins", "energy_meV_per_magnetic_atom": 0}, {"order": "spins opposed in none of the Fe1–Fe3 pairs at 2.73 Å, none of the Fe1–Fe2 pairs at 2.75 Å, all of the Fe3–Fe3 pairs at 3.84 Å, none of the Fe1–Fe2 pairs at 3.85 Å and none of the Fe2–Fe2 pairs at 3.92 Å", "energy_meV_per_magnetic_atom": 25}, {"order": "spins opposed in none of the Fe1–Fe3 pairs at 2.73 Å, none of the Fe1–Fe2 pairs at 2.75 Å, all of the Fe3–Fe3 pairs at 3.84 Å, none of the Fe1–Fe2 pairs at 3.85 Å and all of the Fe2–Fe2 pairs at 3.92 Å", "energy_meV_per_magnetic_atom": 35}, {"order": "spins opposed in all of the Fe1–Fe3 pairs at 2.73 Å, none of the Fe1–Fe2 pairs at 2.75 Å, none of the Fe3–Fe3 pairs at 3.84 Å, none of the Fe1–Fe2 pairs at 3.85 Å and none of the Fe2–Fe2 pairs at 3.92 Å", "energy_meV_per_magnetic_atom": 71}]}, "ground_state": {"method": "r²SCAN", "program": "dft", "energy_above_hull_meV_per_atom": 85}, "notes_on_the_results": {"notes": ["By their coarse meshes of k-points, the list's energies can be several meV off.", "The polarisation is averaged over about 0.1 eV, and is negative since it favours the minority spin.", "This is the lowest state found from 36 collinear starts. The list's distances and energies, per Fe, are from rougher runs with fewer k-points, on the structure relaxed from parallel spins. With the two compared states relaxed and with the full k-points, the best other state lies 21 meV per Fe higher. The list leaves out further states, from +38 up."]}}